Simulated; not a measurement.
{"material": "amorphous Ge₂₆S₇₄", "family": "infrared chalcogenide glasses", "design": {"base": "S", "second": "Ge", "second_percent": 26, "third": null, "third_percent": 0, "fourth": null, "fourth_percent": 0}, "nominal_atomic_percent": {"Ge": 26.0, "S": 74.0}, "method": "One cell of this glass, which learned potentials quenched from the melt and DFT then relaxed. One cell's values scatter about the glass's. The melts were cooled under a load, which was chosen to bring six trial glasses near their measured densities. So fast a quench leaves more disorder than a real glass has, and the composition may really crystallise or unmix. VASP then calculated the cells in r²SCAN+rVV10 at one k-point, without spin. A cell counts as relaxed if no force is over 0.15 eV/Å. A learned potential proposes how the ions follow a strain or a field, and directions in which it slides are pinned. That can leave one cell's modulus a fifth too high. The moduli are Voigt's averages, an upper bound. Neighbours are counted within 0.4 Å of the sum of their covalent radii but not across four-membered rings, and their means are over the atoms. The mean bond length averages each kind of bond's median. The formation energy is from the elements' crystals and molecules, whose runs had their own cutoff and k-meshes, with no correction. The electrons' responses are plain r²SCAN's. The spectrum is of independent electrons on a finer mesh, with the empty bands raised by HSE06's shift. Tauc's line is fitted where α is 100,000 to 400,000 per cm. The index is at 1550 nm, from that spectrum alone. The index leaves out the defects' absorption, below the Tauc gap or under 0.25 eV in r²SCAN. A nearly gapless cell's index can be a fifth from the others'.", "check_against_measurements": {"summary": "Against measurements on chalcogenide films and glasses, this method's mean error, and its root-mean-square error in a change, were: density 3% low and 4% (32 cases, and 1 with no value); Young's modulus 14% low and 20% (32 cases); index 7% high and 11% (18 cases); dielectric constant κ 4% high and 24% (8 cases, and 2 with no value); Tauc gap 22% low and 29% (27 cases). Over amorphous materials of all sorts, they were 1% high and 2% for 50 bond lengths, and 1% high and 13% for 53 coordination numbers. Between like materials the Tauc gap did no better than predicting no change. There were too few cases to judge dielectric constant κ. No formation energy or thermal conductivity was compared.", "properties": {"density": {"bar": "met", "least_change_taken_as_resolved": "10%"}, "Young's modulus": {"bar": "missed, with an error in a change of 20%, against a bar of 13% and 44% for predicting no change", "least_change_taken_as_resolved": "22%"}, "refractive index": {"bar": "missed, with an error in a change of 11%, against a bar of 3.5% and 22% for predicting no change", "least_change_taken_as_resolved": "13%"}, "mean bond length": {"bar": "missed, with an error in a change of 2.7% among films, against a bar of 2% and 22% for predicting no change", "least_change_taken_as_resolved": "4%"}, "mean coordination number": {"bar": "missed, with an error in a change of 13% (15% among films), against a bar of 10% and 69% for predicting no change", "least_change_taken_as_resolved": "17%"}}, "failed": {"Tauc gap, between like materials": "an error in a change of 29%, against a bar of 9% and 24% for predicting no change"}}, "atoms_in_the_cell": {"Ge": 26, "S": 74}, "density_g_per_cm3": 2.561, "youngs_modulus_gpa": 12.552, "mean_coordination": 2.52, "mean_bond_length_angstrom": 2.209, "formation_energy_ev_per_atom": -0.205, "static_dielectric_constant": 6.392, "refractive_index": 2.094, "tauc_gap_ev": 2.195, "bulk_modulus_gpa": 12.084, "shear_modulus_gpa": 4.73, "electronic_dielectric_constant": 4.459, "hse06_gap_between_levels_at_gamma_ev": 1.617, "failures": [], "structure_from_the_learned_potential": {"cubic_cell_side_angstrom": 13.956, "positions_angstrom": {"Ge": [[8.77, 0.669, 12.733], [13.438, 9.88, 6.658], [9.597, 3.551, 12.904], [13.652, 1.28, 5.288], [1.795, 7.339, 5.482], [0.28, 3.279, 7.919], [11.3, 9.529, 3.993], [7.465, 3.249, 4.661], [8.281, 4.198, 2.021], [0.808, 13.685, 2.166], [1.83, 8.205, 11.8], [7.965, 9.802, 5.626], [3.551, 12.084, 2.625], [0.011, 6.462, 0.128], [1.375, 10.837, 9.506], [3.299, 3.858, 9.558], [4.746, 10.114, 12.145], [6.687, 10.783, 2.465], [5.75, 3.377, 7.985], [5.733, 12.449, 5.329], [7.719, 0.818, 7.089], [3.056, 5.631, 2.0], [10.567, 8.067, 6.918], [4.36, 7.939, 4.277], [2.522, 4.639, 12.806], [11.676, 1.307, 8.19]], "S": [[4.058, 0.279, 2.172], [0.894, 13.611, 4.357], [8.157, 12.883, 11.438], [5.104, 9.665, 9.97], [3.145, 12.194, 9.831], [2.377, 8.92, 4.011], [8.833, 5.808, 13.148], [10.912, 6.226, 8.078], [3.905, 4.23, 0.534], [6.668, 8.954, 3.936], [9.079, 13.159, 7.893], [0.377, 4.423, 13.302], [6.615, 2.83, 2.653], [8.819, 4.92, 4.075], [7.316, 5.536, 0.516], [1.471, 4.939, 8.808], [10.12, 0.21, 9.366], [5.594, 0.345, 6.508], [12.263, 0.008, 6.5], [6.665, 11.095, 6.833], [9.658, 6.547, 9.699], [8.346, 8.197, 7.056], [0.871, 13.088, 11.812], [13.685, 11.647, 10.842], [6.12, 8.613, 13.179], [10.925, 7.898, 0.917], [4.679, 10.427, 1.624], [0.966, 11.334, 7.367], [2.661, 9.937, 12.893], [1.425, 2.188, 6.357], [10.991, 6.232, 11.235], [5.211, 12.244, 12.809], [0.161, 7.757, 6.899], [10.825, 3.29, 7.586], [2.385, 0.966, 1.169], [8.732, 1.517, 5.254], [3.913, 2.133, 8.319], [11.784, 9.534, 1.793], [12.82, 0.207, 1.195], [4.969, 6.642, 2.609], [5.824, 4.113, 5.89], [3.892, 6.96, 6.234], [11.1, 7.501, 4.821], [10.802, 1.355, 12.424], [1.774, 7.269, 1.226], [5.156, 5.081, 9.302], [6.913, 12.761, 3.479], [13.159, 10.597, 4.584], [7.613, 2.543, 12.45], [3.021, 2.909, 11.537], [10.077, 3.298, 1.141], [2.244, 4.406, 3.694], [9.602, 10.907, 4.619], [11.513, 9.896, 7.79], [0.786, 5.579, 4.504], [13.374, 1.966, 9.491], [12.421, 2.322, 3.699], [9.411, 12.299, 1.161], [8.326, 0.057, 0.914], [7.589, 2.362, 8.694], [6.133, 13.166, 11.255], [1.556, 11.61, 1.807], [13.688, 7.997, 12.49], [7.388, 8.197, 11.564], [1.954, 13.827, 10.246], [7.127, 9.842, 10.374], [12.092, 6.265, 1.354], [3.227, 6.468, 11.725], [8.187, 10.691, 0.793], [3.709, 11.743, 4.864], [1.804, 8.675, 9.618], [11.695, 0.598, 2.882], [11.189, 4.215, 11.406], [12.5, 3.943, 6.603]]}}, "structure_relaxed_by_dft": {"cubic_cell_side_angstrom": 14.032, "positions_angstrom": {"Ge": [[8.982, 0.569, 12.783], [13.548, 9.997, 6.724], [9.529, 3.694, 13.007], [13.656, 1.338, 5.212], [1.897, 7.429, 5.537], [0.245, 3.325, 7.823], [11.39, 9.54, 4.082], [7.475, 3.203, 4.623], [8.361, 4.212, 2.011], [0.876, 13.744, 2.159], [1.744, 8.423, 11.87], [8.029, 9.763, 5.738], [3.611, 12.107, 2.661], [14.027, 6.609, 0.127], [1.203, 11.155, 9.635], [3.259, 3.92, 9.493], [4.729, 10.259, 12.27], [6.742, 10.77, 2.498], [5.712, 3.327, 7.942], [5.787, 12.443, 5.372], [7.733, 0.78, 7.117], [3.053, 5.756, 1.971], [10.722, 8.08, 7.02], [4.509, 7.924, 4.295], [2.49, 4.846, 12.768], [11.716, 1.317, 8.16]], "S": [[4.153, 0.22, 2.219], [0.857, 13.705, 4.352], [8.167, 12.925, 11.488], [5.068, 9.952, 10.069], [3.005, 12.424, 10.116], [2.552, 8.954, 4.031], [8.944, 5.876, 13.2], [11.149, 6.23, 8.146], [3.854, 4.383, 0.436], [6.749, 8.889, 4.01], [9.134, 13.238, 7.909], [0.342, 4.603, 13.278], [6.662, 2.849, 2.576], [8.892, 4.862, 4.1], [7.433, 5.633, 0.545], [1.436, 4.999, 8.726], [10.168, 0.229, 9.382], [5.608, 0.241, 6.59], [12.278, 0.05, 6.43], [6.711, 11.082, 6.899], [10.033, 6.467, 9.892], [8.488, 8.176, 7.179], [0.714, 13.089, 12.194], [13.548, 12.024, 10.869], [6.083, 8.682, 13.226], [10.972, 7.915, 1.005], [4.719, 10.409, 1.672], [0.879, 11.568, 7.454], [2.63, 10.074, 13.033], [1.386, 2.276, 6.234], [11.368, 5.849, 11.304], [5.296, 12.328, 13.033], [0.246, 7.879, 6.948], [10.858, 3.302, 7.544], [2.509, 0.906, 1.179], [8.722, 1.467, 5.253], [3.86, 2.109, 8.355], [11.789, 9.586, 1.865], [13.036, 0.233, 1.065], [5.028, 6.684, 2.549], [5.741, 3.961, 5.802], [4.003, 6.964, 6.248], [11.226, 7.502, 4.904], [11.057, 0.92, 12.455], [1.762, 7.41, 1.237], [5.15, 5.094, 9.205], [6.982, 12.748, 3.518], [13.257, 10.636, 4.62], [7.747, 2.448, 12.501], [3.02, 3.087, 11.537], [10.14, 3.267, 1.099], [2.277, 4.536, 3.697], [9.644, 10.876, 4.698], [11.614, 9.963, 7.853], [0.838, 5.705, 4.54], [13.481, 1.972, 9.394], [12.435, 2.323, 3.58], [9.443, 12.354, 1.274], [8.375, 0.014, 0.899], [7.567, 2.359, 8.694], [6.15, 13.278, 11.443], [1.605, 11.63, 1.889], [13.685, 8.204, 12.638], [7.104, 8.056, 11.513], [1.964, 14.023, 10.918], [7.104, 9.729, 10.383], [12.205, 6.339, 1.427], [3.111, 6.656, 11.619], [8.274, 10.714, 0.86], [3.735, 11.807, 4.908], [1.627, 8.968, 9.713], [11.831, 0.581, 2.702], [11.205, 3.78, 11.53], [12.503, 3.914, 6.502]]}}, "run_times": ["melt and quench on a learned NEP in LAMMPS, and an anneal on PET-MAD-S 1.6, 6 runs (100 atoms): 730 to 1,422 s each on 4 vCPUs (AMD EPYC, Intel Xeon).", "r²SCAN+rVV10 relaxation in VASP, 6 runs (100 atoms): 271 to 525 s each on 16 vCPUs (AMD EPYC, Intel Xeon).", "r²SCAN response to a field in VASP, 4 runs (100 atoms): 1,043 to 2,487 s each on 16 vCPUs (AMD EPYC, Intel Xeon).", "r²SCAN+rVV10 force constants in VASP, 4 runs (100 atoms): 510 to 823 s each on 16 vCPUs (Intel Xeon).", "r²SCAN+rVV10 elastic constants in VASP, 5 runs (100 atoms): 798 to 1,276 s each on 16 vCPUs (AMD EPYC, Intel Xeon).", "HSE06 levels in VASP, 4 runs (100 atoms): 153 to 191 s each on 16 vCPUs (AMD EPYC, Intel Xeon).", "r²SCAN optical spectrum in VASP, 4 runs (100 atoms): 481 to 1,083 s each on 16 vCPUs (AMD EPYC, Intel Xeon).", "r²SCAN+rVV10 elastic constants in VASP, with no result: 1,301 s on 16 vCPUs (AMD EPYC)."]}